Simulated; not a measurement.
{"formula": "CaLuO(BO3)", "space_group": "Pnma", "property": "refractive index and optical absorption", "method": {"name": "r²SCAN by independent particles, moved to HSE06's gap, without excitons, local fields, phonons or spin–orbit coupling", "program": "dft", "known_error": "In our tests on 54 crystals with direct gaps over 1.2 eV, it missed the refractive index measured below the gap by 3% on average, while Abbe numbers were about a quarter too high, and absorption near the edge was often only half the measured."}, "notes": ["r²SCAN puts lutetium's filled 4f level too high, so it may form the valence top here or mix into it, where a real crystal's doesn't.", "The onsets share the error of HSE06's gap. In our tests on 19 crystals other than halides to which it gave over 6 eV, HSE06 missed the measured gap, mostly an edge of absorption, by 0.65 eV on average, and was usually too narrow.", "The remaining notes are on the crystal's structure and ground state.", "The gap in r²SCAN is typically 20 to 30% too narrow, by our tests."], "structure": {"cell": {"a": 10.396, "b": 3.51, "c": 9.467}, "sites": [["Ca", "4c", 0.0851, 0.25, 0.1636], ["Lu", "4c", 0.1093, 0.25, 0.5872], ["B", "4c", 0.2016, 0.25, 0.8676], ["O", "4c", 0.0082, 0.25, 0.3839], ["O", "4c", 0.0684, 0.25, 0.8573], ["O", "4c", 0.2587, 0.25, 0.9987], ["O", "4c", 0.2728, 0.25, 0.7442]], "relaxed_in": "r²SCAN", "starting_structure": "a guess, made by putting other elements into another crystal's structure, and relaxing or resizing it with learned potentials"}, "values": {"refractive_index_at_long_wavelengths": 1.76, "electronic_permittivity": 3.11, "refractive_index_at_589_nm": 1.78, "refractive_index_at_589_nm_by_polarisation": {"along a": 1.78, "along b": 1.76, "along c": 1.79}, "birefringence_at_long_wavelengths": 0.03, "birefringence_at_589_nm": 0.031, "abbe_number": 60, "onset_of_direct_absorption_at_1_per_μm_eV": 6.24, "onset_above_band_gap_eV": 0.15, "onset_of_direct_absorption_at_10_per_μm_eV": 7.77, "direct_absorption_at_589_nm_per_μm": 0, "efficiency_of_an_ideal_solar_cell_0.5_μm_thick_by_direct_absorption_percent": 0.0}, "ground_state": {"method": "r²SCAN", "program": "dft", "energy_above_hull_meV_per_atom": 0, "magnetic_order": "none"}, "notes_on_the_results": {"notes": ["Every transition is moved up by 1.24 eV, which makes the least direct gap 6.09 eV, as in HSE06. That is also its band gap.", "The transition across r²SCAN's least direct gap, at Γ, is allowed: its Kane energy 2|p|²/m is 1.08 eV, as a mean over polarisations (0.94 along a, 0.00 along b and 2.3 along c). That is summed over the 2 transitions within about 0.03 eV of the lowest.", "Some polarisation reaches 1 per μm at 6.13 eV, and at 6.50 eV all of them do, a spread of 0.38 eV. By axis, it is first reached at 6.28 eV along a, 6.50 eV along b and 6.13 eV along c.", "Up to 13 eV, the mean ε₂, smoothed by 0.1 eV, has a peak of 5.2 at 10.5 eV."]}, "run_times": {"this_property": ["HSE06 single point with band energies (28 atoms, 24 k-points, bands at 5 k-points): 57 s on 16 vCPUs (Intel Xeon).", "r²SCAN single point with independent-particle optics (28 atoms, 60 k-points, 30-point k-mesh for the optics, 242 bands, k·p interpolation between the k-points): 3.6 min on 4 vCPUs (Intel Xeon).", "r²SCAN single point with independent-particle optics (28 atoms, 60 k-points, 1 k-point for the optics, 90 empty bands): 60 s on 4 vCPUs (Intel Xeon).", "Together these used 34 vCPU-minutes."]}}